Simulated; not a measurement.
{"formula": "ScPt2Au", "space_group": "I4/mmm", "property": "orbital make-up of the electronic states", "method": {"name": "r²SCAN, with Löwdin's projections of the states", "program": "our DFT code", "known_error": "In our tests on 61 crystals, our DFT code and VASP agreed within 0.05 eV on a centre and 1 point on a share nine times in ten, but another choice of orbitals often changes a share by 10 to 60% of itself, and typically moves a centre by 0.1 eV, or by 0.3 for an early metal's d and 0.7 for a metal's p."}, "notes": ["Our DFT code projects the states on free atoms' orbitals, made orthogonal by Löwdin's method, and our own script averages over energy, so counts and shares are approximate.", "A shell's centre is the mean energy of the middle 80% of its filled states, over all its element's atoms, and its marks are the means around their 10% and 90% points. Its count includes its share of the bonds, so a formally empty shell has one too.", "Energies are from the Fermi level, and states are counted down to −12 eV, or −17 for Sc 3d. A shell may have gaps between its marks, so its centre is a mean and needn't be a level. Weight in a distant band can pull a mark far out, and the centre too.", "Densities of states are of both spins, and are converged to about 5%, except beside narrow peaks and in dips. Those at the Fermi level are averaged over about 0.1 eV, so beside a steep edge they take in its tail.", "The rest of the states lies in shells that aren't named, such as most elements' outer s, or in no orbital, as between the atoms. Most metals' empty p shells aren't projected on, so their neighbours' counts and shares take in part of that weight.", "The d shell of Sc is wide enough to take in part of the neighbours' states, so its weight in the filled states and at the Fermi level can be too high.", "These states are calculated without spin–orbit coupling, which would split Au 5d and Pt 5d."], "caution": "The crystal's structure or ground state is in some doubt; see the notes after the results.", "structure": {"cell": {"a": 4.06, "c": 8.014}, "sites": [["Sc", "2a", 0, 0, 0], ["Pt", "4d", 0, 0.5, 0.25], ["Au", "2b", 0, 0, 0.5]], "relaxed_in": "r²SCAN", "starting_structure": "a calculated one from the Alexandria database"}, "values": {"filled_shells": {"Sc 3d": {"electrons_per_atom": 1.8, "centre_eV": -2.93, "lower_mark_eV": -6.0, "upper_mark_eV": -0.5}, "Pt 5d": {"electrons_per_atom": 9.1, "centre_eV": -3.01, "lower_mark_eV": -5.5, "upper_mark_eV": -1.2}, "Au 5d": {"electrons_per_atom": 9.6, "centre_eV": -4.83, "lower_mark_eV": -6.1, "upper_mark_eV": -2.0}}, "states_at_the_fermi_level_per_eV_per_atom": 0.33, "mean_states_per_eV_per_atom_in_ranges_from_the_fermi_level": {"−1.5 to 0 eV": 0.81, "−0.3 to 0 eV": 0.34, "0 to 0.3 eV": 0.32, "0 to 1.5 eV": 0.29}, "shares_at_the_fermi_level_percent": {"Pt 5d": 33, "Sc 3d": 28, "Au 5d": 4, "the rest": 35}, "states_at_the_fermi_level_per_eV_per_atom_of_its_element": {"Sc 3d": 0.37, "Pt 5d": 0.22, "Au 5d": 0.058}}, "ground_state": {"method": "r²SCAN", "program": "our DFT code", "energy_above_hull_meV_per_atom": 57, "magnetic_order": "none"}, "notes_on_the_results": {"notes": ["Within 1.5 eV of the Fermi level the density of states, per eV and atom and averaged over about 0.1 eV, is highest (1.46) at −1.20 eV. Within 1.5 eV of the Fermi level it is lowest (0.22) at +1.45 eV.", "The remaining notes are on the crystal's structure and ground state.", "Another structure of this formula, one from Alexandria in space group P4/mmm, lies 52 meV per atom below the crystal."]}, "run_times": {"this_property": ["Our DFT code, r²SCAN single point with density of states (4 atoms, 10×10×10 k-mesh, 18×18×18 k-mesh for the density of states): 42 s on 4 vCPUs (Intel Xeon)."]}}